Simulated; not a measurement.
{"formula": "NdB3O6", "space_group": "C2/c", "property": "Seebeck coefficient against doping and temperature", "of": {"carriers": "holes"}, "method": {"name": "Boltzmann equation at a constant relaxation time, on r²SCAN's bands with spin–orbit coupling", "program": "VASP 6.6.1 and BoltzTraP2 26.3.1", "known_error": "In our only tests with gaps over 1 eV in r²SCAN, on three oxides and TiCoSb, whose gaps reach 2.2 eV, it fell short of all 14 measured coefficients, typically by a third."}, "notes": ["The bands are VASP's, with its own PAW files, since our DFT code can't give spin–orbit coupling with the PAW files that we made to hold 4f in the core. So their gap without the coupling can differ from the ground state's.", "BoltzTraP2 interpolated the bands from 293 k-points that symmetry leaves distinct, and misses further points near the edges by about 1 meV.", "Each mass is that of one parabolic band with as many holes and the same conductivity or Seebeck coefficient.", "The values without an axis are for grains of all orientations side by side. In so low a symmetry the axes are the conductivity's principal ones, which are found anew at each doping and temperature.", "While one sign of carrier conducts, the coefficient depends on how the relaxation time changes with energy, and not on its length. The second set of values has scattering in proportion to the density of states, which in doped crystals missed measurements by more, nearly always falling short, and sometimes had the wrong sign.", "Doping only moves the Fermi level in the static crystal's bands, which is crude at 10²¹ per cm³. Phonon drag and polarons are left out, and whether the crystal can be so doped or so heated isn't calculated.", "The remaining notes are on the crystal's structure and ground state.", "A real form can lie above another if it is made at high pressure or temperature. DFT can also misrank two forms, as r²SCAN puts rutile above anatase, and hcp Co above bcc.", "Nd is calculated as trivalent, with its 4f electrons held in the core, so their moment and levels are left out. Its PAW file is pslibrary's, regenerated with an added f projector that was set by agreement with VASP.", "The gap in r²SCAN is usually too narrow, but the 4f levels that are left out, above all Pr's and Tb's, can really lie inside a wide gap, and make the real one narrower still."], "caution": "Some of these results are doubtful; see the notes after them.", "values": {"net_doping_per_cm3": [1e+18, 1e+19, 1e+20, 1e+21], "seebeck_coefficient_microvolt_per_K": {"300 K": [668, 470, 276, 110], "600 K": [756, 558, 361, 172], "900 K": [798, 599, 401, 206]}, "seebeck_coefficient_with_scattering_by_density_of_states_microvolt_per_K": {"300 K": [609, 412, 220, 65], "600 K": [706, 508, 312, 135], "900 K": [760, 562, 365, 177]}, "seebeck_coefficient_by_axis_microvolt_per_K": {"best conducting": {"300 K": [676, 478, 284, 118], "600 K": [764, 566, 369, 179], "900 K": [800, 602, 404, 207]}, "second": {"300 K": [643, 445, 248, 114], "600 K": [760, 562, 365, 180], "900 K": [818, 620, 422, 232]}, "third": {"300 K": [662, 465, 272, 63], "600 K": [704, 506, 308, 112], "900 K": [746, 547, 349, 154]}}, "conductivity_over_relaxation_time_1e18_per_ohm_m_s": {"300 K": [0.012, 0.12, 1.1, 10], "600 K": [0.0097, 0.097, 0.96, 8.8], "900 K": [0.0083, 0.083, 0.83, 7.8]}, "conductivity_over_relaxation_time_by_axis_1e18_per_ohm_m_s": {"best conducting": {"300 K": [0.024, 0.24, 2.4, 22], "600 K": [0.021, 0.21, 2.1, 20], "900 K": [0.019, 0.19, 1.9, 18]}, "second": {"300 K": [0.0061, 0.061, 0.58, 4.0], "600 K": [0.0039, 0.039, 0.38, 3.5], "900 K": [0.0035, 0.035, 0.35, 3.4]}, "third": {"300 K": [0.0047, 0.047, 0.46, 3.9], "600 K": [0.0036, 0.036, 0.35, 2.6], "900 K": [0.0024, 0.024, 0.24, 1.9]}}, "fermi_level_below_the_valence_band_top_eV": {"300 K": [-0.14, -0.08, -0.01, 0.08], "600 K": [-0.33, -0.22, -0.09, 0.05], "900 K": [-0.55, -0.37, -0.19, 0.0]}, "conductivity_mass_in_electron_masses": {"300 K": [2.4, 2.4, 2.5, 2.8], "600 K": [2.9, 2.9, 2.9, 3.2], "900 K": [3.4, 3.4, 3.4, 3.6]}, "seebeck_mass_in_electron_masses": {"300 K": [3.9, 3.9, 3.9, 4.0], "600 K": [3.8, 3.8, 3.8, 3.8], "900 K": [3.5, 3.5, 3.5, 3.4]}, "highest_power_factor_over_relaxation_time_1e10_W_per_m_K2_s": {"300 K": 13, "600 K": 26, "900 K": 33}, "doping_at_that_power_factor_per_cm3": {"300 K": 6e+20, "600 K": 1e+21, "900 K": 1e+21}, "seebeck_coefficient_at_that_power_factor_microvolt_per_K": {"300 K": 146, "600 K": 172, "900 K": 206}, "gap_of_these_bands_eV": 6.23}, "structure": {"cell": {"a": 9.8, "b": 8.102, "c": 6.37, "beta": 126.56}, "sites": [["Nd", "4e", 0, 0.1984, 0.25], ["B", "4e", 0, 0.7791, 0.25], ["B", "8f", 0.2254, 0.433, 0.0839], ["O", "8f", 0.1022, 0.3123, 0.9926], ["O", "8f", 0.1056, 0.1118, 0.712], ["O", "8f", 0.2006, 0.4121, 0.5009]], "relaxed_in": "r²SCAN", "starting_structure": "a measured one from the Crystallography Open Database"}, "ground_state": {"method": "r²SCAN", "program": "our DFT code", "energy_above_hull_meV_per_atom": 11, "magnetic_order_without_4f_moments": "none"}, "notes_on_the_results": {"notes": ["The bands have a gap of 6.23 eV, against a gap of 6.24 eV without spin–orbit coupling. The 4f electrons of Nd are held in the core. That leaves out their moments, which would scatter the carriers, and their levels, which may lie in the gap and trap them.", "Within 0.3 eV of their top, the valence bands have maxima at a point near k = (0, 0.72, 0) (2 valleys) and at the zone-boundary point k = (0, 1, 0) (one valley, 0.21 eV lower). Here k is in the reciprocal axes of the conventional cell. Valleys with a barrier of under 15 meV between them count as one.", "The highest power factor is sought among the dopings of 10¹⁷ to 10²¹ per cm³ that give the coefficient the carriers' own sign, and leave the Fermi level within 0.5 eV of the gap. At 600 and 900 K it is still rising at one of those limits.", "The remaining notes are on the crystal's structure and ground state.", "The crystal lies 11 meV per atom above another structure of this formula, one from the Materials Project in space group Pnma."]}, "run_times": {"this_property": ["VASP, r²SCAN single point (20 atoms, 3×3×3 k-mesh, light settings): 71 s on 4 vCPUs (AMD EPYC).", "VASP, r²SCAN single point (20 atoms, 96 k-points): 93 s on 16 vCPUs (Intel Xeon).", "VASP, r²SCAN single point with band energies (20 atoms, 48 k-points, bands at 144 k-points): 3.5 min on 16 vCPUs (AMD EPYC).", "VASP, r²SCAN+SOC single point with band energies, 2 runs (20 atoms, 48 k-points): 20 min (bands at 68 k-points) and 48 min (bands at 265 k-points) on 16 vCPUs (AMD EPYC).", "BoltzTraP2, band interpolation and Boltzmann transport (20 atoms, 14 bands, 293 irreducible k-points): 5 s on 4 vCPUs (AMD EPYC).", "BoltzTraP2, band interpolation and search for valleys (20 atoms, 14 bands, 293 irreducible k-points): 2 s on 4 vCPUs (AMD EPYC).", "Together these used 19 vCPU-hours."]}}